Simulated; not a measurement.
{"formula": "FePt5Bi", "space_group": "P4/mmm", "property": "magnetic moments under pressure", "method": {"name": "r²SCAN, from cells of slightly less and more volume with the shape and atoms relaxed, at 0 K", "program": "dft", "known_error": "In our tests of r²SCAN on three strongly magnetic metals, the net moment's fall with pressure was within 12% of the measured one in two of them, but three times too small in YFe₂, and in 29 crystals whose d ln m/d ln V was 1 or more, another meta-GGA found no magnetic order in half, and typically differed by a factor of two in the rest."}, "notes": ["The values leave out spin–orbit coupling.", "The remaining notes are on the crystal's structure and ground state.", "r²SCAN puts the magnetic metals Cr, Fe and Co too low in energy beside many of their compounds, so one that has been made can seem unstable, most of all where that element is among its competing phases.", "r²SCAN can give a metal moments that are too large, or that the real one lacks, and can choose the wrong order."], "values": {"log_moment_slope_with_log_volume": 0.52, "hydrostatic_bulk_modulus_GPa": 171}, "structure": {"cell": {"a": 3.926, "c": 7.903}, "sites": [["Fe", "1a", 0, 0, 0], ["Pt", "1c", 0.5, 0.5, 0], ["Pt", "4i", 0, 0.5, 0.2399], ["Bi", "1d", 0.5, 0.5, 0.5]], "relaxed_in": "r²SCAN", "starting_structure": "a calculated one from the Alexandria database"}, "ground_state": {"method": "r²SCAN", "program": "dft", "energy_above_hull_meV_per_atom": 63, "magnetic_order": "antiferromagnetic"}, "notes_on_the_results": {"notes": ["With 2% less and more volume (steps of 0.02 in ln V), and the shape and atoms relaxed, in the same magnetic order, the pressure changes by +3.62 and −3.20 GPa, which is a bulk modulus of 171 GPa. Each 1% of volume changes a by 0.29% and c by 0.42%.", "The integral of the spin density's size, which is 0.71 μB per atom, changes by −1.06% when squeezed and by +1.01% when stretched, so d ln m/d ln V is 0.52."]}, "run_times": {"this_property": ["r²SCAN relaxation in a fixed cell, 5 runs (14 atoms, 392 k-points, spin-polarised): from 26 s (1 step) to 69 s (3 steps) on 16 vCPUs (Intel Xeon), summing to 3.5 min."]}}